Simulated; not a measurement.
{"material": "P4/nmm HfSiS(001) on P4₂/mnm RuO₂(110)", "family": "joints between two conductors", "design": {"substrate": "RuO2", "film": "HfSiS", "fit": 1}, "method": "One abrupt interface between two stoichiometric slabs in vacuum, at 0 K, with the film strained to the substrate. Indices are on the axes of each space group's standard setting. Each crystal was relaxed beforehand in r²SCAN+rVV10 in VASP. The learned potential PET-MAD ranked its faces and endings, and with D3 chose the arrangement, and but for magnetic metals and some other magnets set the film's thinning and inner displacements and each slab's far face, which DFT holds as they are. r²SCAN+rVV10 in our DFT code (PAW, 480 eV, dipole correction) relaxed up to 6 Å on each side of the interface, and the same atoms of each slab alone, for up to three pairs of endings. The values are those of the pair with the highest work of separation less the cost of its two cuts, which is the potential's less what the bare slabs gain in DFT.", "check_against_measurements": {"summary": "The works were compared with published values for 30 pairs. The 6 pairs of solid elements, whose values rest on estimated surface energies, were 0.27 J/m² off (root mean square), but the 24 of a metal on a carbide, nitride or boride, mostly measured as liquid drops and then raised by 28% (the median by which the solid metals' calculated surface energies exceed their liquids' measured surface tensions), were 1.3 J/m² too high on average, and their differences hardly beat predicting none (1.15 against 1.26 J/m²). The work functions of 41 faces, nearly all of elements, were 0.31 eV off, and 0.11 eV too low on average. Works between other compounds, and the distance, are unchecked. About a fifth of the library was added after this comparison: most of its magnets, ordered alloys and semimetals, every crystal of over 24 atoms, and those with Pr, Nd or a noble gas.", "properties": {"work of separation": {"bar": "missed, with an error in a change of 1.18 J/m², against a bar of 0.45 and 1.44 for predicting no change", "least_change_taken_as_resolved": "1.45 J/m²"}, "contact potential": {"bar": "missed, with an error in a change of 0.41 eV, against a bar of 0.30 and 0.82 for predicting no change", "least_change_taken_as_resolved": "0.45 eV"}}}, "warnings": ["Nothing tests how far the two crystals would react in time, or whether this interface could be grown. Other faces, endings or oxygen contents can give very different values."], "caution": "Some of these results are doubtful; see the notes after them.", "substrate": {"formula": "RuO2", "space_group": "P4_2/mnm", "lattice_lengths_A": [4.469, 4.469, 3.11], "face": "(110)", "cells_in_the_ending": 1, "outer_planes_before_relaxing": "O, Ru₂O₂ at 1.2 Å, O at 2.5 Å", "on_the_relaxed_bare_face": "each element's outermost atom lies at a depth of 0.0 Å for O and 1.1 Å for Ru", "bare_work_function_eV": 5.49}, "film": {"formula": "HfSiS", "space_group": "P4/nmm", "lattice_lengths_A": [3.515, 3.515, 7.999], "face": "(001)", "cells_in_the_ending": 1, "outer_planes_before_relaxing": "S, Hf at 0.9 Å", "on_the_relaxed_bare_face": "each element's outermost atom lies at a depth of 0.0 Å for S, 1.0 Å for Hf and 3.1 Å for Si", "note": "The lattice lengths are the unstrained crystal's, and the bare levels the strained film's.", "bare_work_function_eV": 4.74}, "fit": "8 cells of HfSiS(001) on 5 of RuO₂(110), with [100] along [1-11], in 98.3 Å² and 216 atoms; the film is strained by +0.5% and −1.1% in the plane and +0.5% along its normal", "values": {"work_of_separation_J_per_m2": 0.75, "shortest_distance_across_A": 1.65, "contact_potential_eV": -0.74}, "standard_errors": {}, "definitions": {"work_of_separation_J_per_m2": "The energy to part the interface into two relaxed slabs, with the film still strained.", "shortest_distance_across_A": "The shortest distance between an atom of the substrate and one of the film.", "contact_potential_eV": "The film's work function less the substrate's, on the bare faces that join."}, "search": ["the learned potential PET-MAD, with D3's dispersion, relaxed 32 placings, and has a work of separation of 0.79 J/m² for this one", "RuO₂ ends, before relaxing and in one cell of its face, in O, Ru₂O₂ at 1.2 Å, O at 2.5 Å", "HfSiS ends, before relaxing and in one cell of its face, in S, Hf at 0.9 Å"], "other_endings": [], "bonding": "shortest distance across 1.65 Å (S–O, the film's atom first); contacts within 1.17 times their covalent radii and 0.7 Å of both atoms' shortest: S–O 1.0 per nm² at 1.65 Å, Hf–O 4.1 per nm² at 2.08–2.19 Å, S–Ru 1.0 per nm² at 2.50 Å", "structure": {"cell_A": [[3.11, 6.32, 0.0], [-12.441, 6.32, 0.0], [0.0, 0.0, 40.96]], "symbols": "O Ru Ru O O O O Ru Ru O O O O Ru Ru O O O O Ru Ru O O O O Ru Ru O O O O Ru Ru O O O O Ru Ru O O O O Ru Ru O O O O Ru Ru O O O O Ru Ru O O O O Ru Ru O O O O Ru Ru O O O O Ru Ru O O O O Ru Ru O O O O Ru Ru O O O O Ru Ru O O O O Ru Ru O O O O Ru Ru O O O O Ru Ru O O O O Ru Ru O O O S Hf Si Si Hf S S Hf Si Si Hf S S Hf Si Si Hf S S Hf Si Si Hf S S Hf Si Si Hf S S Hf Si Si Hf S S Hf Si Si Hf S S Hf Si Si Hf S S Hf Si Si Hf S S Hf Si Si Hf S S Hf Si Si Hf S S Hf Si Si Hf S S Hf Si Si Hf S S Hf Si Si Hf S S Hf Si Si Hf S S Hf Si Si Hf S", "substrate_atoms": 120, "positions_from_the_learned_potential_A": [[-9.34, 6.32, 6.72], [-9.33, 9.48, 7.99], [-7.78, 6.32, 7.81], [-7.77, 8.28, 7.84], [-7.77, 10.68, 7.84], [-9.33, 6.32, 9.1], [-9.33, 9.48, 9.86], [-9.33, 6.32, 11.04], [-7.78, 9.48, 11.07], [-7.77, 11.42, 11.06], [-7.77, 7.54, 11.06], [-9.33, 9.48, 12.29], [-9.33, 6.32, 12.99], [-9.32, 9.48, 14.28], [-7.79, 6.32, 14.24], [-7.78, 8.26, 14.26], [-7.77, 10.7, 14.26], [-9.33, 6.32, 15.5], [-9.31, 9.46, 16.28], [-9.33, 6.32, 17.46], [-7.78, 9.48, 17.56], [-7.82, 11.44, 17.55], [-7.73, 7.53, 17.55], [-9.6, 9.21, 18.77], [-6.22, 6.32, 6.72], [-6.22, 9.48, 7.99], [-4.67, 6.32, 7.81], [-4.66, 8.28, 7.84], [-7.77, 4.36, 7.84], [-6.22, 6.32, 9.1], [-6.22, 9.48, 9.86], [-6.22, 6.32, 11.04], [-4.67, 9.48, 11.07], [-7.77, 5.1, 11.06], [-4.66, 7.54, 11.06], [-6.22, 9.48, 12.29], [-6.22, 6.32, 12.99], [-6.23, 9.48, 14.28], [-4.68, 6.32, 14.21], [-4.68, 8.26, 14.23], [-7.79, 4.38, 14.24], [-6.23, 6.35, 15.45], [-6.24, 9.51, 16.28], [-6.2, 6.28, 17.33], [-4.61, 9.47, 17.41], [-7.74, 5.1, 17.4], [-4.65, 7.53, 17.38], [-5.94, 9.75, 18.78], [-3.11, 6.32, 6.72], [-6.22, 3.16, 7.99], [-1.56, 6.32, 7.81], [-1.55, 8.28, 7.84], [-4.66, 4.36, 7.84], [-3.11, 6.32, 9.1], [-3.11, 9.48, 9.86], [-3.11, 6.32, 11.04], [-4.67, 3.16, 11.07], [-4.66, 5.1, 11.06], [-1.55, 7.54, 11.06], [-3.11, 9.48, 12.29], [-3.11, 6.32, 12.99], [-3.12, 9.48, 14.21], [-1.56, 6.32, 14.2], [-1.56, 8.26, 14.2], [-4.67, 4.38, 14.2], [-3.13, 6.31, 15.39], [-3.12, 9.45, 16.12], [-3.09, 6.32, 17.26], [-4.7, 3.13, 17.3], [-4.64, 5.07, 17.39], [-1.55, 7.53, 17.22], [-2.89, 9.1, 18.76], [-0.0, 0.0, 6.72], [0.0, 3.16, 7.99], [-10.89, 6.32, 7.81], [-10.88, 8.28, 7.84], [1.56, 4.36, 7.84], [-12.44, 6.32, 9.1], [-0.0, 3.16, 9.86], [-12.44, 6.32, 11.04], [1.55, 3.16, 11.07], [1.56, 5.1, 11.06], [-10.88, 7.54, 11.06], [-0.0, 3.16, 12.29], [0.0, 0.0, 12.99], [0.01, 3.16, 14.2], [-10.87, 6.32, 14.24], [-10.88, 8.26, 14.24], [1.57, 4.38, 14.23], [-9.32, 12.61, 15.45], [0.01, 3.2, 16.12], [-0.02, 0.04, 17.33], [1.5, 3.18, 17.41], [1.54, 5.11, 17.38], [-10.92, 7.55, 17.39], [-0.21, 3.54, 18.75], [-0.0, 6.32, 6.72], [-3.11, 3.16, 7.99], [1.55, 6.32, 7.81], [-1.55, 1.96, 7.84], [-1.55, 4.36, 7.84], [0.0, 6.32, 9.1], [-3.11, 3.16, 9.86], [0.0, 6.32, 11.04], [-1.56, 3.16, 11.07], [-1.55, 5.1, 11.06], [-1.55, 1.22, 11.06], [-3.11, 3.16, 12.29], [0.0, 6.32, 12.99], [-3.11, 3.16, 14.2], [1.57, 6.32, 14.21], [-1.55, 1.94, 14.21], [-1.55, 4.38, 14.2], [0.02, 6.33, 15.39], [-3.11, 3.16, 16.11], [-0.02, 6.32, 17.26], [-1.52, 3.2, 17.3], [-1.56, 5.12, 17.23], [-1.57, 1.25, 17.39], [-3.11, 3.15, 18.56], [-0.78, 3.95, 34.24], [0.0, 1.58, 33.26], [-1.55, 2.38, 31.13], [0.78, 3.16, 31.14], [-0.77, 3.95, 29.0], [0.0, 1.58, 28.11], [-0.77, 3.95, 26.16], [0.0, 1.58, 25.27], [-1.54, 2.39, 23.11], [0.79, 3.16, 23.1], [-0.64, 3.9, 20.79], [0.02, 1.32, 20.07], [-10.11, 8.69, 34.24], [-9.33, 6.32, 33.26], [-10.88, 7.12, 31.13], [-8.55, 7.9, 31.14], [-10.1, 8.69, 29.0], [-9.33, 6.32, 28.11], [-10.1, 8.69, 26.16], [-9.33, 6.32, 25.27], [-10.88, 7.12, 23.14], [-8.58, 7.91, 23.16], [-10.09, 8.73, 20.85], [-9.33, 6.32, 19.95], [-7.0, 7.11, 34.24], [-6.22, 4.74, 33.26], [-7.77, 5.54, 31.13], [-5.44, 6.32, 31.14], [-6.99, 7.11, 29.0], [-6.22, 4.74, 28.11], [-6.99, 7.11, 26.16], [-6.22, 4.74, 25.27], [-7.78, 5.53, 23.14], [-5.44, 6.32, 23.17], [-7.04, 7.15, 21.1], [-6.24, 5.01, 20.06], [-3.89, 5.53, 34.24], [-3.11, 3.16, 33.26], [-4.66, 3.96, 31.13], [-2.33, 4.74, 31.14], [-3.88, 5.53, 29.0], [-3.11, 3.16, 28.11], [-3.88, 5.53, 26.16], [-3.11, 3.16, 25.27], [-4.67, 3.94, 23.1], [-2.31, 4.74, 23.11], [-3.9, 5.55, 21.05], [-3.1, 3.17, 20.19], [0.78, 7.11, 34.24], [1.56, 4.74, 33.26], [0.0, 5.54, 31.13], [2.33, 6.32, 31.14], [0.78, 7.11, 29.0], [1.56, 4.74, 28.11], [0.78, 7.11, 26.16], [1.56, 4.74, 25.27], [-0.0, 5.52, 23.12], [2.34, 6.33, 23.17], [0.8, 7.1, 21.05], [1.65, 4.89, 20.23], [-8.55, 11.85, 34.24], [-7.77, 9.48, 33.26], [-9.33, 10.27, 31.13], [-7.0, 11.06, 31.14], [-8.55, 11.85, 29.0], [-7.77, 9.48, 28.11], [-8.55, 11.85, 26.16], [-7.77, 9.48, 25.27], [-9.33, 10.27, 23.16], [-6.96, 11.06, 23.16], [-8.51, 11.82, 21.1], [-7.77, 9.48, 20.39], [-5.44, 10.27, 34.24], [-4.66, 7.9, 33.26], [-6.22, 8.69, 31.13], [-3.89, 9.48, 31.14], [-5.44, 10.27, 29.0], [-4.66, 7.9, 28.11], [-5.44, 10.27, 26.16], [-4.66, 7.9, 25.27], [-6.21, 8.7, 23.16], [-3.89, 9.49, 23.1], [-5.45, 10.24, 20.85], [-4.75, 7.76, 20.23], [-2.33, 8.69, 34.24], [-1.55, 6.32, 33.26], [-3.11, 7.12, 31.13], [-0.78, 7.9, 31.14], [-2.33, 8.69, 29.0], [-1.55, 6.32, 28.11], [-2.33, 8.69, 26.16], [-1.55, 6.32, 25.27], [-3.1, 7.12, 23.12], [-0.79, 7.91, 23.11], [-2.46, 8.75, 20.79], [-1.55, 6.33, 19.98]], "relaxed_positions_A": [[-9.34, 6.32, 6.72], [-9.33, 9.48, 7.99], [-7.78, 6.32, 7.81], [-7.77, 8.28, 7.84], [-7.77, 10.68, 7.84], [-9.33, 6.32, 9.1], [-9.33, 9.48, 9.86], [-9.33, 6.32, 11.04], [-7.78, 9.48, 11.07], [-7.77, 11.42, 11.06], [-7.77, 7.54, 11.06], [-9.33, 9.48, 12.29], [-9.33, 6.32, 12.99], [-9.33, 9.48, 14.27], [-7.79, 6.32, 14.24], [-7.77, 8.25, 14.26], [-7.78, 10.71, 14.26], [-9.33, 6.32, 15.49], [-9.32, 9.45, 16.25], [-9.33, 6.32, 17.45], [-7.78, 9.48, 17.5], [-7.81, 11.42, 17.5], [-7.74, 7.54, 17.5], [-9.55, 9.22, 18.74], [-6.22, 6.32, 6.72], [-6.22, 9.48, 7.99], [-4.67, 6.32, 7.81], [-4.66, 8.28, 7.84], [-7.77, 4.36, 7.84], [-6.22, 6.32, 9.1], [-6.22, 9.48, 9.86], [-6.22, 6.32, 11.04], [-4.67, 9.48, 11.07], [-7.77, 5.1, 11.06], [-4.66, 7.54, 11.06], [-6.22, 9.48, 12.29], [-6.22, 6.32, 12.99], [-6.22, 9.48, 14.27], [-4.67, 6.32, 14.21], [-4.66, 8.25, 14.24], [-7.79, 4.39, 14.24], [-6.22, 6.33, 15.44], [-6.23, 9.51, 16.25], [-6.2, 6.29, 17.32], [-4.61, 9.47, 17.4], [-7.73, 5.09, 17.4], [-4.68, 7.55, 17.38], [-6.0, 9.74, 18.74], [-3.11, 6.32, 6.72], [-6.22, 3.16, 7.99], [-1.56, 6.32, 7.81], [-1.55, 8.28, 7.84], [-4.66, 4.36, 7.84], [-3.11, 6.32, 9.1], [-3.11, 9.48, 9.86], [-3.11, 6.32, 11.04], [-4.67, 3.16, 11.07], [-4.66, 5.1, 11.06], [-1.55, 7.54, 11.06], [-3.11, 9.48, 12.29], [-3.11, 6.32, 12.99], [-3.11, 9.48, 14.21], [-1.56, 6.32, 14.21], [-1.55, 8.25, 14.21], [-4.68, 4.39, 14.21], [-3.13, 6.32, 15.4], [-3.12, 9.46, 16.13], [-3.09, 6.33, 17.28], [-4.68, 3.13, 17.3], [-4.63, 5.06, 17.38], [-1.54, 7.54, 17.23], [-2.92, 9.11, 18.74], [-0.0, 0.0, 6.72], [0.0, 3.16, 7.99], [-10.89, 6.32, 7.81], [-10.88, 8.28, 7.84], [1.56, 4.36, 7.84], [-12.44, 6.32, 9.1], [-0.0, 3.16, 9.86], [-12.44, 6.32, 11.04], [1.55, 3.16, 11.07], [1.56, 5.1, 11.06], [-10.88, 7.54, 11.06], [0.0, 3.16, 12.29], [0.0, 0.0, 12.99], [0.0, 3.16, 14.21], [-10.87, 6.32, 14.24], [-10.87, 8.25, 14.24], [1.55, 4.39, 14.24], [-9.33, 12.63, 15.44], [0.01, 3.18, 16.13], [-0.02, 0.03, 17.32], [1.5, 3.17, 17.4], [1.57, 5.09, 17.38], [-10.93, 7.55, 17.4], [-0.19, 3.53, 18.74], [-0.0, 6.32, 6.72], [-3.11, 3.16, 7.99], [1.55, 6.32, 7.81], [-1.55, 1.96, 7.84], [-1.55, 4.36, 7.84], [0.0, 6.32, 9.1], [-3.11, 3.16, 9.86], [0.0, 6.32, 11.04], [-1.56, 3.16, 11.07], [-1.55, 5.1, 11.06], [-1.55, 1.22, 11.06], [-3.11, 3.16, 12.29], [0.0, 6.32, 12.99], [-3.11, 3.16, 14.2], [1.56, 6.32, 14.21], [-1.54, 1.93, 14.21], [-1.56, 4.39, 14.21], [0.02, 6.31, 15.4], [-3.11, 3.16, 16.1], [-0.02, 6.31, 17.28], [-1.54, 3.19, 17.3], [-1.57, 5.1, 17.23], [-1.59, 1.26, 17.38], [-3.11, 3.16, 18.54], [-0.78, 3.95, 34.31], [0.0, 1.58, 33.33], [-1.55, 2.37, 31.21], [0.78, 3.16, 31.21], [-0.78, 3.95, 29.08], [0.0, 1.58, 28.18], [-0.78, 3.95, 26.24], [0.0, 1.58, 25.34], [-1.54, 2.39, 23.14], [0.78, 3.15, 23.12], [-0.63, 3.87, 20.74], [0.01, 1.31, 20.08], [-10.11, 8.69, 34.31], [-9.33, 6.32, 33.33], [-10.89, 7.11, 31.21], [-8.55, 7.9, 31.21], [-10.11, 8.69, 29.08], [-9.33, 6.32, 28.18], [-10.11, 8.69, 26.24], [-9.33, 6.32, 25.34], [-10.88, 7.12, 23.17], [-8.57, 7.9, 23.21], [-10.08, 8.74, 20.81], [-9.33, 6.32, 19.95], [-7.0, 7.11, 34.31], [-6.22, 4.74, 33.33], [-7.78, 5.53, 31.21], [-5.44, 6.32, 31.21], [-7.0, 7.11, 29.08], [-6.22, 4.74, 28.18], [-7.0, 7.11, 26.24], [-6.22, 4.74, 25.34], [-7.78, 5.52, 23.17], [-5.44, 6.32, 23.23], [-7.04, 7.14, 21.12], [-6.23, 5.01, 20.08], [-3.89, 5.53, 34.31], [-3.11, 3.16, 33.33], [-4.67, 3.95, 31.21], [-2.33, 4.74, 31.21], [-3.89, 5.53, 29.08], [-3.11, 3.16, 28.18], [-3.89, 5.53, 26.24], [-3.11, 3.16, 25.34], [-4.68, 3.94, 23.14], [-2.33, 4.74, 23.17], [-3.9, 5.56, 21.07], [-3.11, 3.16, 20.19], [0.78, 7.11, 34.31], [1.56, 4.74, 33.33], [0.0, 5.53, 31.21], [2.33, 6.32, 31.21], [0.78, 7.11, 29.08], [1.56, 4.74, 28.18], [0.78, 7.11, 26.24], [1.56, 4.74, 25.34], [-0.02, 5.52, 23.15], [2.34, 6.33, 23.23], [0.79, 7.08, 21.07], [1.67, 4.89, 20.25], [-8.55, 11.85, 34.31], [-7.78, 9.48, 33.33], [-9.33, 10.27, 31.21], [-7.0, 11.06, 31.21], [-8.55, 11.85, 29.08], [-7.78, 9.48, 28.18], [-8.55, 11.85, 26.24], [-7.77, 9.48, 25.34], [-9.34, 10.26, 23.2], [-6.98, 11.06, 23.21], [-8.51, 11.82, 21.12], [-7.78, 9.48, 20.48], [-5.44, 10.27, 34.31], [-4.66, 7.9, 33.33], [-6.22, 8.69, 31.21], [-3.89, 9.48, 31.21], [-5.44, 10.27, 29.08], [-4.67, 7.9, 28.18], [-5.44, 10.27, 26.24], [-4.66, 7.9, 25.34], [-6.21, 8.7, 23.2], [-3.89, 9.5, 23.12], [-5.47, 10.23, 20.81], [-4.78, 7.76, 20.25], [-2.33, 8.69, 34.31], [-1.55, 6.32, 33.33], [-3.11, 7.11, 31.21], [-0.78, 7.9, 31.21], [-2.33, 8.69, 29.08], [-1.55, 6.32, 28.18], [-2.33, 8.69, 26.24], [-1.55, 6.32, 25.34], [-3.09, 7.13, 23.15], [-0.78, 7.9, 23.17], [-2.48, 8.78, 20.74], [-1.55, 6.32, 19.99]], "largest_force_eV_per_A": 0.012}, "notes_on_the_results": {"warnings": ["HfSiS has few states at its Fermi level, which its faces, strain or doping can therefore move, and it's calculated without spin–orbit coupling."]}, "run_times": ["structure search with the learned potential PET-MAD and D3 (216 atoms): 446 s on 16 vCPUs (AMD EPYC).", "r²SCAN+rVV10 relaxation of a slab in our DFT code, 3 runs (96 to 216 atoms): 125 to 1,181 s each on 16 vCPUs (Intel Xeon).", "r²SCAN+rVV10 single point of a slab in our DFT code (216 atoms): 1,103 s on 60 vCPUs (Intel Xeon).", "r²SCAN+rVV10 single point of a slab in our DFT code, 2 runs (96 to 120 atoms): 202 to 377 s each on 16 vCPUs (Intel Xeon)."]}